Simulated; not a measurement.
{"formula": "CaAuCd", "space_group": "Pnma", "property": "plasma frequency and Fermi velocity", "method": {"name": "r²SCAN", "program": "The DFT code and BoltzTraP2 26.3.1", "known_error": "In our tests on 28 metals, its plasma frequencies missed the measured ones by 13% in the median and were mostly too high, most of all in the magnets Fe and FeSn, at 1.7 and 2.6 times the measured."}, "notes": ["BoltzTraP2 interpolated the bands from 6006 irreducible k-points. The sums over the Fermi surface are at 300 K, without spin–orbit coupling. The plasma frequency is Drude's, unscreened. All electrons are taken to have one mean free path λ, which isn't calculated. Correlations that make electrons heavier are left out."], "values": {"plasma_frequency_eV": 4.48, "rms_fermi_velocity_1e5_m_per_s": 6.39, "resistivity_times_mean_free_path_1e-16_ohm_m2": 17.0, "lowest_plasma_frequency_eV": 4.17, "highest_plasma_frequency_eV": 4.76, "resistivity_times_mean_free_path_along_best_axis_1e-16_ohm_m2": 14.4, "resistivity_times_mean_free_path_along_worst_axis_1e-16_ohm_m2": 19.4}, "structure": {"cell": {"a": 7.369, "b": 4.352, "c": 8.802}, "sites": [["Ca", "4c", 0.0424, 0.25, 0.1809], ["Au", "4c", 0.251, 0.25, 0.8704], ["Cd", "4c", 0.1412, 0.25, 0.5599]], "relaxed_in": "r²SCAN", "starting_structure": "a calculated one from the Materials Project"}, "ground_state": {"method": "r²SCAN", "program": "dft", "energy_above_hull_meV_per_atom": 0, "magnetic_order": "none"}, "notes_on_the_results": {"notes": ["The plasma frequency is 4.76 eV along b, 4.49 along c and 4.17 along a, with a root mean square of 4.48. On their own k-mesh, these sums have 0.44 states per eV and atom at the Fermi level.", "The resistivity times λ is 14.4 × 10⁻¹⁶ Ω m² along b, 18.1 along c and 19.4 along a, with a harmonic mean of 17.0."]}, "run_times": {"this_property": ["r²SCAN single point with band energies, 16 runs (12 atoms, 168 k-points): from 14 s (bands at 60 k-points) to 72 s (bands at 1,201 k-points) on 16 vCPUs (AMD EPYC), summing to 10 min.", "BoltzTraP2, band interpolation and Boltzmann transport, 5 runs (12 atoms): from 7 s (7 bands, 60 irreducible k-points) to 23 s (8 bands, 2,232 irreducible k-points) on 4 vCPUs, summing to 66 s.", "BoltzTraP2, band interpolation and Boltzmann transport (12 atoms, 8 bands, 6,006 irreducible k-points): 2.5 min on 32 vCPUs (Intel Xeon).", "Together these used 4.1 vCPU-hours."]}}